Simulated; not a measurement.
{"formula": "CsInVBr6", "space_group": "P312", "property": "Bader charges", "method": {"name": "r²SCAN+U+rVV10 (U = 1 eV on V), with Bader's analysis of the density", "program": "our DFT code", "known_error": "In our tests on over 100 crystals, our DFT code's and VASP's mean charges of an element differed by 0.01 e in the median, and by about 0.3 e at most, in perchlorates, where our DFT code's match a calculation with all the electrons."}, "notes": ["A Bader charge is not an oxidation state: in a salt it's usually smaller, and in an alloy it also counts how the atoms share the space.", "Our own script averages the atoms' charges, and gives any maximum of the density on a bond between two like atoms of a non-metal or metalloid to those atoms.", "The remaining notes are on the crystal's structure and ground state.", "In our tests on five chlorides and bromides, the gap in r²SCAN with a U was up to 1.5 eV too narrow.", "r²SCAN+U+rVV10 can choose the wrong magnetic order, or give one to a crystal that really has none."], "values": {"mean_charges_e": {"Cs": 0.88, "In": 1.53, "V": 1.37, "Br": -0.63}, "mean_basin_volumes_Å3": {"Cs": 39.4, "In": 15.2, "V": 12.2, "Br": 37.8}}, "structure": {"cell": {"a": 6.834, "c": 8.176}, "sites": [["Cs", "1a", 0, 0, 0], ["In", "1d", "1/3", "2/3", 0.5], ["V", "1f", "2/3", "1/3", 0.5], ["Br", "6l", 0.3644, 0.0056, 0.3137]], "relaxed_in": "r²SCAN+U+rVV10 (U = 1 eV on V)", "starting_structure": "a calculated one from the Alexandria database"}, "ground_state": {"method": "r²SCAN+U+rVV10", "program": "our DFT code", "energy_above_hull_meV_per_atom": 46, "magnetic_order": "antiferromagnetic"}, "notes_on_the_results": {"notes": ["The basins leave out 11% of the cell, where the density is under 0.001 electrons per bohr³."]}, "run_times": {"this_property": ["Our DFT code, r²SCAN+U+rVV10 single point with Bader charges (18 atoms, 90 k-points, spin-polarised): 32 s on 16 vCPUs (AMD EPYC)."]}}